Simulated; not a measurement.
{"formula": "Cs2InCrCl6", "space_group": "Fm-3m", "property": "altermagnetism and spin splitting", "method": {"name": "r²SCAN+U+rVV10 (U = 1 eV on Cr)", "program": "dft", "known_error": "Its classing of a given order agreed with a second analysis for all 137 antiferromagnets in our tests, so it is as sure as the calculated order and structure."}, "notes": ["In the calculated order, spins are opposed in half of the Cr–Cr pairs at 7.44 Å and in all at 10.52 Å. The real crystal's pattern can be another.", "The remaining notes are on the crystal's structure and ground state.", "In our tests on five chlorides and bromides, the gap in r²SCAN with a U was up to 1.5 eV too narrow.", "r²SCAN+U+rVV10 can choose the wrong magnetic order, or give one to a crystal that really has none."], "structure": {"cell": {"a": 10.524}, "sites": [["Cs", "8c", 0.25, 0.25, 0.25], ["In", "4a", 0, 0, 0], ["Cr", "4b", 0.5, 0.5, 0.5], ["Cl", "24e", 0.2738, 0, 0]], "relaxed_in": "r²SCAN+U+rVV10 (U = 1 eV on Cr)", "starting_structure": "a calculated one from the Alexandria database"}, "values": {"is_altermagnet": false, "largest_spin_moment_within_a_sphere_μB": 2.91}, "ground_state": {"method": "r²SCAN+U+rVV10", "program": "dft", "energy_above_hull_meV_per_atom": 28, "magnetic_order": "antiferromagnetic"}, "notes_on_the_results": {"notes": ["It isn't an altermagnet, since a translation takes one spin's atoms to the other's, which makes the two spins' bands the same at every k-point. None of the orders that were searched is one."]}}